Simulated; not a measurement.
{"property": "adsorption energy", "adsorbate": "H", "adsorbate_name": "hydrogen atom", "adsorbate_formula": "H", "surface": "bare anatase TiO₂(101)", "series": ["Adsorption of single atoms on bare anatase TiO₂(101), changing the element", "Adsorption of H on bare oxides, changing the oxide", "Adsorption of H on bare TiO₂ and SrTiO₃, changing the form and face"], "definition": "The energy of the slab with one adsorbate, less those of the relaxed clean slab and the free adsorbate, so that a negative one means binding. It has no zero-point, thermal or spin–orbit term.", "method": "Plane-wave PAW DFT, with a dipole correction and Gaussian smearing of 0.01 eV, extrapolated to none. r²SCAN+rVV10 relaxed the slabs at a cutoff of 570 eV with the Γ point. rev-vdW-DF2, RPBE-D3 and HSE06-D3 are self-consistent single points on those structures, at 510 eV. D3 is the dftd3 library's, with zero damping for RPBE and Becke–Johnson damping for HSE06. The free adsorbate is in a box, at Γ. The DFT code's cutoffs are the middle of a smooth edge, and its single points have its search for lower electronic states. Its runs with the adsorbate are spin-polarised, with the total moment held. This state may have a partly filled band, so it and the clean slab also had single points with a Γ-centred 3×3 mesh, with a free moment, which ended at 0.1 μB. Those raise its energy in r²SCAN+rVV10 by 0.06 eV (3% of the first value), and give the values here. The structures were relaxed on the first mesh, from which the levels, moments and other properties come too.", "slab": "The slab was cut from the bulk crystal, with 4 corrugated layers, of which the lowest is held. Its back is bare and relaxed. Its cell has 96 O and 48 Ti, and one adsorbate on one side, which is 0.86 per nm².", "search": "The learned potential PET-MAD with D3 and another learned potential proposed poses from 128 starts and 32 further moves. DFT took a few steps in 10 trials, and went on to relax 3. The search didn't look for reactions with the surface or for sites beneath it, which may lie lower. Starts were put in contact, so a barrier may lie between the gas and a structure here.", "known_errors": "Against 25 measured energies of small molecules on bare MgO, TiO₂ and ZnO, r²SCAN+rVV10 passed our check. It missed them by 0.12 eV on average (20% of their mean), always binding too strongly, and changes between like cases by 0.08 eV (23%). The other methods' errors in the energies were 9% in rev-vdW-DF2, 17% in RPBE-D3, 24% in HSE06-D3 and 19% in ωB97M-V. None of those adsorbates was a radical or a reactive fragment, so this case counts as unchecked. In 76 adsorptions of molecules on silicon and, less often, its oxide and nitride, mostly weak ones, the mean differences from our values corrected to CCSD(T) were 8% (0.05 eV) for r²SCAN+rVV10, 10% for rev-vdW-DF2, 12% for ωB97M-V, 15% for RPBE-D3 and 17% for HSE06-D3. In 70 random cases, two searches that were at least as thorough as this one differed by over 0.05 eV in five (by up to 1.2 eV, or about 50%), and in a sixth only one of them found a minimum with the molecule whole. So a lower structure is missed in a few per cent or more. In 25 cases, 1.3 to 2 times the area moved the energy by 0.02 eV on average (1%), and 0.19 at most. In 27 cases on nine crystalline faces, a slab half as thick again moved it by 0.01 eV on average (1%) and 0.08 at most, but on rutile TiO₂(110) the thickness moved it by up to 0.3 eV (12%).", "doubts": ["Some of these results are doubtful; see the notes after them."], "adsorption_energy_eV": {"r²SCAN+rVV10": -2.34, "rev-vdW-DF2": -2.45, "RPBE-D3": -2.28, "HSE06-D3": null}, "why_null": {"HSE06-D3": "It was run only on the first mesh, which is too coarse for this state."}, "agreement": "The 3 functionals agree on the sign. They span 0.17 eV, or 7% of r²SCAN+rVV10's value.", "the_same_from_half_of_H2_eV": {"r²SCAN+rVV10": 0.0, "rev-vdW-DF2": -0.02, "RPBE-D3": 0.01, "HSE06-D3": null}, "energy_from_the_free_adsorbate_on_the_first_mesh_which_is_too_coarse_eV": {"r²SCAN+rVV10": -2.4, "rev-vdW-DF2": -2.49, "RPBE-D3": -2.33, "HSE06-D3": -2.16}, "in_r²SCAN+rVV10": {"geometry": {"about": "A bond here is a distance within 0.4 Å of the sum of two covalent radii, or 0.3 Å with H.", "binding": "It is bonded to 1 O of the surface.", "bonds_to_the_surface": {"adsorbate H to surface O (which had bonds to 2 Ti)": {"ang": [0.97], "bond_index_ICOBI": [0.78]}}, "height_of_its_lowest_H_over_the_outermost_O_ang": 0.55, "largest_move_in_the_slab_but_for_H_ang": {"Ti": 0.18}, "shortest_distance_to_its_periodic_images_ang": 10.25}, "parts_of_the_energy_on_the_first_mesh_eV": {"straining_the_slab": 1.4, "joining_the_two_in_those_shapes": -3.8}, "rVV10's_term_within_the_whole_eV": -0.04, "bader_charges_e": {"net_on_the_adsorbate's_atoms": 0.61, "at_its_closest_bonds_before_and_after": {"surface O (which had bonds to 2 Ti)": [-1.04, -1.22]}}, "shift_of_the_vacuum_level_on_adsorption_eV": -0.49, "moments_muB": {"free_adsorbate": 1.0, "clean_slab": 0.0, "slab_with_the_adsorbate": 1.0, "of_which_on_the_adsorbate_by_hirshfeld": 0.0, "largest_on_an_atom_of_the_slab": {"Ti": 0.06}}, "vibrations": {"about": "Harmonic and unscaled. The slab is fixed. Modes against the surface are rough, and those under 100 cm⁻¹ aren't listed.", "adsorbed_per_cm": [3654, 760, 478], "change_of_zero_point_energy_on_adsorption_eV": 0.3}, "structure": {"about": "In Å, from the slab's nearest atom, with z along the outward normal.", "cell_ang": [[11.325, 0.0, 0.0], [0.0, 10.247, 0.0], [0.0, 0.0, 30.0]], "adsorbate": ["H 0.83 0.13 0.47"], "nearest_atoms_of_the_slab": ["O 0.00 0.00 0.00", "Ti -0.16 -1.67 -1.04", "O 1.75 1.57 -1.45", "Ti -0.13 1.29 -1.67", "O 1.74 -2.08 -0.76", "O 3.59 0.01 -0.08", "O -0.20 -0.62 -2.45", "O -0.13 3.06 -0.81", "Ti 3.65 -1.57 -0.96", "Ti 3.65 1.20 -1.53", "O -2.00 1.55 -1.43", "O -2.01 -2.07 -0.74", "Ti 1.77 3.57 -0.97"]}}, "orbital_levels_from_the_vacuum_eV": {"about": "A thin slab's edges differ from a thick crystal's, and may be those of either face. An empty level within 1.2 eV of the vacuum is left out.", "r²SCAN+rVV10": {"clean_slab_over_the_whole_zone": {"highest_filled": -7.73, "lowest_empty": -4.96}, "free_adsorbate": {"highest_filled": -7.98}, "clean_slab_on_the_mesh": {"highest_filled": -7.85, "lowest_empty": -4.96}, "with_the_adsorbate_on_the_mesh": {"highest_filled": -4.63, "lowest_empty": -4.53, "shares_of_those_on_the_adsorbate": [0.0, 0.0]}}, "HSE06": {"clean_slab_over_the_whole_zone": {"highest_filled": -8.46, "lowest_empty": -4.55}, "free_adsorbate": {"highest_filled": -8.71}, "clean_slab_on_the_mesh": {"highest_filled": -8.58, "lowest_empty": -4.55}, "with_the_adsorbate_on_the_mesh": {"highest_filled": -4.38, "lowest_empty": -4.08, "shares_of_those_on_the_adsorbate": [0.0, 0.0]}}}, "notes_on_the_results": {"doubts": ["In HSE06, the DFT code gave the warning gap_may_close for the slab with the adsorbate.", "Its unpaired spin is spread over the slab in r²SCAN+rVV10. A self-trapped state, which could be lower, above all in a hybrid, wasn't searched for.", "With the adsorbate the slab has little or no gap in r²SCAN+rVV10, so the energy may depend more than usual on the cell, the mesh and the functional."]}, "runs_below": "They are those on the slab with its adsorbate, and any that ran out of memory. The references' had like inputs, and are left out with their warnings. The first steps were stopped after six on purpose, which the DFT code can call a failure.", "run_times": ["relaxations with a learned potential, and not DFT, 2 runs (145 atoms): 2 to 11 s each on one shared H100.", "anneals by molecular dynamics, and relaxations with a learned potential, and not DFT (145 atoms): 28 s on one shared H100.", "search for poses with the learned potential PET-MAD-S 1.6.0 and D3 (145 atoms): 705 s on 16 vCPUs (Intel Xeon).", "r²SCAN+rVV10 first steps from several poses in the DFT code, 3 runs (145 atoms): 234 to 414 s each on 8 vCPUs (AMD EPYC).", "r²SCAN+rVV10 relaxation, 3 runs (145 atoms): 108 to 144 s each on 8 vCPUs (AMD EPYC).", "r²SCAN+rVV10 forces at displaced structures, for vibrations, in the DFT code (145 atoms): 292 s on 8 vCPUs (AMD EPYC).", "r²SCAN+rVV10 single point (145 atoms): 274 s on 8 vCPUs (AMD EPYC).", "rev-vdW-DF2 and RPBE single points (145 atoms): 173 s on 8 vCPUs (AMD EPYC).", "run in the DFT code that needed more memory: 844 s on 8 vCPUs (AMD EPYC).", "HSE06 single point (145 atoms): 32 s on one H100.", "r²SCAN+rVV10 single point (145 atoms): 403 s on 32 vCPUs (AMD EPYC).", "rev-vdW-DF2 single point (145 atoms): 296 s on 32 vCPUs (AMD EPYC).", "RPBE single point (145 atoms): 331 s on 32 vCPUs (AMD EPYC)."]}